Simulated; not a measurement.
{"formula": "FeV5O12", "space_group": "P1", "property": "magnetic ground state among collinear orders", "method": {"name": "r²SCAN+U (U = 2.5 eV on Fe and 1 eV on V)", "program": "dft", "known_error": "On oxides and halides with a U in our tests, it told rightly whether a magnet has a net moment or is an antiferromagnet in 158 of 184, missed measured ordered moments by 0.3 μB on average, and gave an order to 10 of 11 that really have none. Its competing phases and elements may have used any of our builds. Put on one zero, their energies agreed within 0.13 meV per atom in nine of ten, but about one magnetic run in fifty ended in another state."}, "notes": ["The moments are spins alone, and a site's is that within a sphere whose radius is about 0.4 of its atom's shortest bond.", "A label such as V3 counts that element's sites, in the structure's order.", "Another structure of this formula, one from our own calculations in space group P-1, lies 11 meV per atom below the crystal.", "In our tests on oxides, the gap in r²SCAN with a U missed measured ones by 0.5 eV on average, and was about as often too wide as too narrow.", "With a U, an order of the d orbitals can distort a crystal far more than it really does."], "caution": "Some of these results are doubtful; see the notes after them.", "structure": {"cell": {"a": 5.784, "b": 6.705, "c": 6.725, "alpha": 84.08, "beta": 74.85, "gamma": 75.09}, "sites": [["Fe", "1a", 0, 0, 0], ["V", "1a", 0.0129, 0.8793, 0.5245], ["V", "1a", 0.4919, 0.2974, 0.2982], ["V", "1a", 0.5047, 0.1709, 0.824], ["V", "1a", 0.5185, 0.6965, 0.7017], ["V", "1a", 0.9994, 0.4741, 0.1145], ["O", "1a", 0.0293, 0.9997, 0.2978], ["O", "1a", 0.1256, 0.2726, 0.9517], ["O", "1a", 0.1941, 0.4426, 0.2835], ["O", "1a", 0.3119, 0.7396, 0.5402], ["O", "1a", 0.4106, 0.8892, 0.8712], ["O", "1a", 0.4791, 0.1891, 0.5338], ["O", "1a", 0.5309, 0.4637, 0.8172], ["O", "1a", 0.6022, 0.1245, 0.1065], ["O", "1a", 0.7018, 0.4597, 0.2521], ["O", "1a", 0.8153, 0.7106, 0.5539], ["O", "1a", 0.8833, 0.0473, 0.7189], ["O", "1a", 0.9893, 0.7023, 0.9924]], "relaxed_in": "r²SCAN+U (U = 2.5 eV on Fe and 1 eV on V)", "starting_structure": "a calculated one from the Alexandria database"}, "values": {"magnetic_order": "ferromagnetic", "kind_of_order_is_decided_in_this_method": true, "net_moment_μB_per_formula_unit": 7.0, "magnetisation_T": 0.34, "site_moments_μB": {"Fe": 3.41, "V3": 1.81, "V2": 0.28, "V4": 0.2, "V5": 0.18, "V1": 0.11, "O6": -0.08, "O7": -0.06}, "list_of_orders": [{"order": "parallel spins", "energy_meV_per_magnetic_atom": 0}, {"order": "spins opposed in none of the Fe–V3 pairs at 3.27 Å, none at 3.30 Å, none at 5.62 Å and all at 5.66 Å", "energy_meV_per_magnetic_atom": 6.8}, {"order": "spins opposed in none of the Fe–V3 pairs at 3.27 Å, all at 3.30 Å, none at 5.62 Å and all at 5.66 Å", "energy_meV_per_magnetic_atom": 8.1}, {"order": "spins opposed in all of the Fe–V3 pairs at 3.27 Å, none at 3.30 Å, all at 5.62 Å and none at 5.66 Å", "energy_meV_per_magnetic_atom": 10.5}]}, "ground_state": {"method": "r²SCAN+U", "program": "dft", "energy_above_hull_meV_per_atom": 48}, "notes_on_the_results": {"notes": ["By their coarse meshes of k-points, the list's energies can be several meV off.", "The crystal's relaxation began in space group C2 with 18 atoms in the primitive cell, and didn't keep that symmetry.", "The pairs that O bridges at over 140° are V–O–V at 3.34 Å (142°) and 3.56 Å (151 to 155°); and Fe–O–V at 3.53 Å (148°).", "This is the lowest state found from 17 collinear starts. The list's distances and energies, per magnetic atom, are from rougher runs with fewer k-points, on the structure relaxed from parallel spins. With the two compared states relaxed and with the full k-points, the best other state lies 6.3 meV per magnetic atom higher. The list leaves out further states, from +10.7 up. The atoms that count as magnetic here are all of the Fe and 1/5 of the V.", "The electrons with a U may settle in several states, and this is the lowest that a search found in this cell. The orbitals with a U have less symmetry than the starting structure, and the atoms were free to follow."]}}